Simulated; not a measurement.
{"formula": "C20H24N8O6S6", "space_group": "P-1", "property": "Bader charges", "method": {"name": "r²SCAN+rVV10, with Bader's analysis of the density", "program": "our DFT code", "known_error": "In our tests on over 100 crystals, our DFT code's and VASP's mean charges of an element differed by 0.01 e in the median, and by about 0.3 e at most, in perchlorates, where our DFT code's match a calculation with all the electrons."}, "notes": ["Sites are numbered by element in the order of the structure's list, and are given only where an element's atoms differ by 0.05 e or more.", "A Bader charge is not an oxidation state: in a salt it's usually smaller, and in an alloy it also counts how the atoms share the space.", "Our own script averages the atoms' charges, and gives any maximum of the density on a bond between two like atoms of a non-metal or metalloid to those atoms."], "caution": "The crystal's structure or ground state is in some doubt; see the notes after the results.", "structure": {"cell": {"a": 6.271, "b": 7.111, "c": 15.048, "alpha": 90.41, "beta": 95.88, "gamma": 97.77}, "sites": [["C", "2i", 0.0431, 0.0372, 0.0406], ["C", "2i", 0.0538, 0.7013, 0.2413], ["C", "2i", 0.0783, 0.6401, 0.1561], ["C", "2i", 0.1019, 0.1919, 0.1977], ["C", "2i", 0.1045, 0.4222, 0.904], ["C", "2i", 0.1542, 0.3008, 0.7328], ["C", "2i", 0.3007, 0.1759, 0.1761], ["C", "2i", 0.3117, 0.4188, 0.878], ["C", "2i", 0.3363, 0.3599, 0.7921], ["C", "2i", 0.4486, 0.2506, 0.4096], ["H", "2i", 0.0672, 0.2546, 0.2594], ["H", "2i", 0.1947, 0.7507, 0.2877], ["H", "2i", 0.1935, 0.3727, 0.4427], ["H", "2i", 0.192, 0.0413, 0.407], ["H", "2i", 0.2363, 0.6402, 0.1334], ["H", "2i", 0.2525, 0.8219, 0.6009], ["H", "2i", 0.2585, 0.581, 0.5833], ["H", "2i", 0.4045, 0.527, 0.4066], ["H", "2i", 0.4496, 0.2239, 0.2177], ["H", "2i", 0.4467, 0.9646, 0.4113], ["H", "2i", 0.4519, 0.4665, 0.9251], ["H", "2i", 0.4952, 0.3596, 0.7702], ["O", "2i", 0.0626, 0.3321, 0.5623], ["O", "2i", 0.0966, 0.0165, 0.6193], ["O", "2i", 0.418, 0.2478, 0.616], ["N", "2i", 0.0943, 0.4899, 0.991], ["N", "2i", 0.3278, 0.3922, 0.4099], ["N", "2i", 0.3405, 0.7119, 0.599], ["N", "2i", 0.3565, 0.0725, 0.4146], ["S", "2i", 0.1151, 0.8954, 0.8785], ["S", "2i", 0.1848, 0.2188, 0.6247], ["S", "2i", 0.3211, 0.0679, 0.0743]], "relaxed_in": "r²SCAN+rVV10", "starting_structure": "a measured one from the Crystallography Open Database"}, "values": {"mean_charges_e": {"C": 0.13, "H": 0.3, "O": -1.41, "N": -1.13, "S": 1.3}, "charges_of_unlike_sites_e": {"C1": -0.29, "C2": -0.01, "C3": -0.01, "C4": -0.18, "C5": 0.39, "C6": -0.21, "C7": -0.19, "C8": -0.02, "C9": -0.01, "C10": 1.83, "H1": 0.13, "H2": 0.07, "H3": 0.49, "H4": 0.52, "H5": 0.09, "H6": 0.51, "H7": 0.49, "H8": 0.5, "H9": 0.11, "H10": 0.5, "H11": 0.09, "H12": 0.08, "N1": -0.52, "N2": -1.31, "N3": -1.33, "N4": -1.35, "S1": 0.26, "S2": 3.37, "S3": 0.27}, "mean_basin_volumes_Å3": {"C": 10.1, "H": 4.5, "O": 17.1, "N": 16.1, "S": 18.3}}, "ground_state": {"method": "r²SCAN+rVV10", "program": "our DFT code", "energy_above_hull_meV_per_atom": 206, "magnetic_order": "none"}, "notes_on_the_results": {"notes": ["The remaining notes are on the crystal's structure and ground state.", "In r²SCAN+rVV10, a gap as narrow as this crystal's is often half the real one, or less."]}, "run_times": {"this_property": ["Our DFT code, r²SCAN+rVV10 single point with Bader charges (64 atoms, 60 k-points): 60 s on 16 vCPUs (Intel Xeon)."]}}